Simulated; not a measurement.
{"formula": "CsSmCdSe3", "space_group": "Cmcm", "property": "formation and cohesive energy", "units": {"formation energy": "eV per atom"}, "notes": ["The measured volume is a single paper's, mostly at room temperature, and other papers' can differ from it by 1 or 2%.", "These energies are for 0 K, without zero-point motion, and without spin–orbit coupling unless their method names it.", "The starting structure is a measured one from the Crystallography Open Database, with 12 atoms in the primitive cell.", "Our PAW files hold the 4f electrons of Sm in the core, as those of a trivalent ion, so its 4f moments and levels are left out unless a method treats that shell by name.", "A method without structure_from relaxed the crystal itself. Its time sums all of its runs on this crystal, with any search of magnetic orders. A method with structure_from starts from that ground state, whose runs its time leaves out, and so does one with relaxed_again_from, which then relaxes the crystal by its own method. Runs on elements and free atoms, which many crystals share, are mostly left out too. Machines differ, so like runs' times can differ severalfold. K-points are counted before symmetry."], "calculated": {"the local density approximation": [{"method": "LDA", "program": "our DFT code", "notes": ["Its PAW files were made for PBE, and in tests two programs' LDA formation energies typically differed by 0.01 eV per atom, and by 0.02 in oxides."], "values": {"formation energy": -1.369}, "volume_above_measured_percent": -5.9, "vCPU_hours": 0.15, "longest_run": "Our DFT code, LDA single point with band energies (12 atoms, 48 k-points, bands at 52 k-points): 38 s on 4 vCPUs (Intel Xeon)"}], "GGAs": [{"method": "AM05", "program": "VASP 6.6.1", "values": {"formation energy": -1.351}, "volume_above_measured_percent": 2.5}, {"method": "BLYP", "program": "our DFT code", "values": {"formation energy": -1.423}, "volume_above_measured_percent": 15.1, "vCPU_hours": 0.26, "longest_run": "Our DFT code, BLYP relaxation (12 atoms, 24 k-points, 8 steps): 98 s on 4 vCPUs (Intel Xeon)"}, {"method": "PBE", "program": "VASP 6.6.1", "values": {"formation energy": -1.377}, "volume_above_measured_percent": 6.7}, {"method": "PBE", "program": "our DFT code", "values": {"formation energy": -1.379}, "volume_above_measured_percent": 6.7, "vCPU_hours": 0.17, "longest_run": "Our DFT code, PBE relaxation (12 atoms, 24 k-points, 7 steps): 84 s on 4 vCPUs (Intel Xeon)"}, {"method": "PBEsol", "program": "our DFT code", "values": {"formation energy": -1.362}, "volume_above_measured_percent": -0.9, "vCPU_hours": 0.1, "longest_run": "Our DFT code, PBEsol relaxation (12 atoms, 24 k-points, 6 steps): 31 s on 4 vCPUs (AMD EPYC)"}, {"method": "PBEsol", "program": "VASP 6.6.1", "values": {"formation energy": -1.359}, "volume_above_measured_percent": -1.0}, {"method": "revPBE", "program": "our DFT code", "values": {"formation energy": -1.35}, "volume_above_measured_percent": 12.4, "vCPU_hours": 0.32, "longest_run": "Our DFT code, revPBE relaxation (12 atoms, 24 k-points, 7 steps): 86 s on 4 vCPUs (Intel Xeon)"}, {"method": "RPBE", "program": "our DFT code", "values": {"formation energy": -1.343}, "volume_above_measured_percent": 14.1, "vCPU_hours": 0.27, "longest_run": "Our DFT code, RPBE relaxation (12 atoms, 24 k-points, 5 steps): 60 s on 4 vCPUs (Intel Xeon)"}], "GGAs with dispersion forces": [{"method": "BEEF-vdW", "program": "VASP 6.6.1", "values": {"formation energy": -1.394}, "volume_above_measured_percent": 8.5}, {"method": "optB86b-vdW", "program": "VASP 6.6.1", "values": {"formation energy": -1.401}, "volume_above_measured_percent": 0.1}, {"method": "optB88-vdW", "program": "VASP 6.6.1", "values": {"formation energy": -1.434}, "volume_above_measured_percent": 1.9}, {"method": "PBE+D3", "program": "our DFT code", "values": {"formation energy": -1.368}, "volume_above_measured_percent": 0.0, "vCPU_hours": 0.2, "longest_run": "Our DFT code, PBE+D3 relaxation (12 atoms, 24 k-points, 7 steps): 80 s on 4 vCPUs (Intel Xeon)"}, {"method": "rev-vdW-DF2", "program": "VASP 6.6.1", "values": {"formation energy": -1.389}, "volume_above_measured_percent": 0.6}, {"method": "revPBE+D3", "program": "our DFT code", "values": {"formation energy": -1.342}, "volume_above_measured_percent": -0.3, "vCPU_hours": 0.19, "longest_run": "Our DFT code, revPBE+D3 relaxation (12 atoms, 24 k-points, 7 steps): 77 s on 4 vCPUs (Intel Xeon)"}, {"method": "rVV10", "program": "VASP 6.6.1", "values": {"formation energy": -1.363}, "volume_above_measured_percent": 3.3}, {"method": "vdW-DF-cx", "program": "VASP 6.6.1", "values": {"formation energy": -1.386}, "volume_above_measured_percent": -1.0}, {"method": "vdW-DF2", "program": "VASP 6.6.1", "values": {"formation energy": -1.417}, "volume_above_measured_percent": 11.8}, {"method": "vdW-DF3-opt2", "program": "VASP 6.6.1", "values": {"formation energy": -1.385}, "volume_above_measured_percent": -0.5}], "meta-GGAs": [{"method": "LAK", "program": "VASP 6.6.1", "values": {"formation energy": -1.574}, "volume_above_measured_percent": 7.2}, {"method": "MS2", "program": "VASP 6.6.1", "values": {"formation energy": -1.435}, "volume_above_measured_percent": 2.4}, {"method": "revTPSS", "program": "VASP 6.6.1", "notes": ["In our tests this functional took one or more elements, which it isn't run on, to energies that seem too low by over 0.1 eV per atom. A compound could do the same."], "values": {"formation energy": -1.425}, "volume_above_measured_percent": 3.2}, {"method": "r²SCAN", "program": "our DFT code", "values": {}, "volume_above_measured_percent": 4.0, "vCPU_hours": 0.12, "longest_run": "Our DFT code, r²SCAN relaxation (12 atoms, 24 k-points, 5 steps): 30 s on 4 vCPUs (Intel Xeon)"}, {"method": "r²SCAN", "program": "VASP 6.6.1", "values": {}, "volume_above_measured_percent": 4.1}, {"method": "r²SCAN+D3", "program": "our DFT code", "values": {}, "volume_above_measured_percent": 0.9, "vCPU_hours": 0.15, "longest_run": "Our DFT code, r²SCAN+D3 single point (12 atoms, 24 k-points, spin-polarised): 40 s on 4 vCPUs (Intel Xeon)"}, {"method": "r²SCAN+D4", "program": "our DFT code", "values": {}, "volume_above_measured_percent": 2.2, "vCPU_hours": 0.15, "longest_run": "Our DFT code, r²SCAN+D4 single point (12 atoms, 24 k-points, spin-polarised): 39 s on 4 vCPUs (Intel Xeon)"}, {"method": "r²SCAN+rVV10", "program": "our DFT code", "values": {}, "volume_above_measured_percent": 0.4, "vCPU_hours": 0.14, "longest_run": "Our DFT code, r²SCAN+rVV10 relaxation (12 atoms, 24 k-points, 6 steps): 38 s on 4 vCPUs (Intel Xeon)"}, {"method": "r²SCAN-L", "program": "VASP 6.6.1", "notes": ["In our tests this functional took one or more elements, which it isn't run on, to energies that seem too low by over 0.1 eV per atom. A compound could do the same."], "values": {"formation energy": -1.543}, "volume_above_measured_percent": 3.4}, {"method": "SCAN", "program": "VASP 6.6.1", "values": {"formation energy": -1.563}, "volume_above_measured_percent": 2.8}], "hybrid functionals": [{"method": "B3LYP", "program": "our DFT code", "values": {"formation energy": -1.603}, "volume_above_measured_percent": 11.8, "vCPU_hours": 3.3, "longest_run": "Our DFT code, B3LYP relaxation (12 atoms, 20 k-points, 8 steps): 10 min on 16 vCPUs (AMD EPYC)"}, {"method": "HSE06", "program": "our DFT code", "values": {}, "volume_above_measured_percent": 5.1, "vCPU_hours": 2.4, "longest_run": "Our DFT code, HSE06 relaxation (12 atoms, 20 k-points, 5 steps): 6.8 min on 16 vCPUs (Intel Xeon)"}, {"method": "HSE06+D3", "program": "our DFT code", "values": {"formation energy": -1.583}, "volume_above_measured_percent": -3.8, "vCPU_hours": 2.8, "longest_run": "Our DFT code, HSE06+D3 relaxation (12 atoms, 20 k-points, 7 steps): 8.2 min on 16 vCPUs (AMD EPYC)"}, {"method": "HSEsol", "program": "our DFT code", "values": {"formation energy": -1.563}, "volume_above_measured_percent": -0.1, "vCPU_hours": 2.5, "longest_run": "Our DFT code, HSEsol relaxation (12 atoms, 20 k-points, 6 steps): 7.4 min on 16 vCPUs (AMD EPYC)"}, {"method": "PBE0", "program": "our DFT code", "values": {}, "volume_above_measured_percent": 4.8, "vCPU_hours": 2.5, "longest_run": "Our DFT code, PBE0 relaxation (12 atoms, 20 k-points, 5 steps): 6.7 min on 16 vCPUs (Intel Xeon)"}, {"method": "r²SCAN0", "program": "our DFT code", "values": {}, "volume_above_measured_percent": 3.6, "vCPU_hours": 2.1, "longest_run": "Our DFT code, r²SCAN0 relaxation (12 atoms, 20 k-points, 4 steps): 5.6 min on 16 vCPUs (AMD EPYC)"}, {"method": "r²SCANh", "program": "our DFT code", "values": {}, "volume_above_measured_percent": 3.9, "vCPU_hours": 1.7, "longest_run": "Our DFT code, r²SCANh relaxation (12 atoms, 20 k-points, 4 steps): 4.0 min on 16 vCPUs (AMD EPYC)"}]}, "without_a_value": [{"methods": ["HSE06 in VASP"], "why": "Our set-up doesn't run it."}, {"methods": ["r²SCAN in ABINIT"], "why": "Our set-up doesn't run it."}, {"methods": ["OFR2 in VASP"], "why": "Our set-up doesn't run it."}]}